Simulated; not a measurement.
{"material": "amorphous La₅₇Ta₃₇Ba₆ oxide", "family": "optical oxide films and glasses", "design": {"base": "La", "second": "Ta", "second_percent": 37, "third": "Ba", "third_percent": 6, "fourth": null, "fourth_percent": 0}, "nominal_atomic_percent": {"Ba": 2.11, "La": 20.07, "O": 64.79, "Ta": 13.03}, "method": "One cell of this glass, which learned potentials quenched from the melt and DFT then relaxed. One cell's values scatter about the glass's. Springs kept the hot anions from pairing. So fast a quench leaves more disorder than a real glass has, and the composition may really crystallise or unmix. VASP then calculated the cells in r²SCAN+rVV10 at one k-point, without spin. A cell counts as relaxed if no force is over 0.15 eV/Å. A learned potential proposes how the ions follow a strain or a field, and directions in which it slides are pinned. That can leave one cell's modulus a fifth too high. The moduli are Voigt's averages, an upper bound. Neighbours are counted within 1.32 times the cation's usual distance to its three nearest anions, and their means are over the cations. The mean bond length averages each kind of bond's median. The formation energy is from the elements' crystals and molecules, whose runs had their own cutoff and k-meshes, with no correction. The electrons' responses are plain r²SCAN's. The spectrum is of independent electrons on a finer mesh, with the empty bands raised by HSE06's shift. Tauc's line is fitted where α is 30,000 to 200,000 per cm, and no gap is given where it ends well below the cells' lowest transitions. The index is at 633 nm, from ε∞ in a finite field, with that spectrum's dispersion.", "check_against_measurements": {"summary": "Against measurements on dense films and bulk glasses of oxides and oxynitrides, this method's mean error, and its root-mean-square error in a change, were: density 1% low and 5% (45 cases); Young's modulus 18% low and 21% (29 cases); index 1% high and 3% (34 cases); dielectric constant κ 3% low and 37% (76 cases); Tauc gap 13% low and 23% (31 cases, and 1 with no value). Over amorphous materials of all sorts, they were 1% high and 2% for 50 bond lengths, and 1% high and 13% for 53 coordination numbers. No formation energy or thermal conductivity was compared.", "properties": {"density": {"bar": "met", "least_change_taken_as_resolved": "12%"}, "Young's modulus": {"bar": "missed, with an error in a change of 21% (23% among films), against a bar of 11% and 64% for predicting no change", "least_change_taken_as_resolved": "26%"}, "refractive index": {"bar": "missed, with an error in a change of 4.1% among films, against a bar of 3.5% and 19% for predicting no change", "least_change_taken_as_resolved": "7%"}, "dielectric constant κ": {"bar": "missed, with an error in a change of 37% (45% among films), against a bar of 15% and 90% for predicting no change", "least_change_taken_as_resolved": "57%"}, "Tauc gap": {"bar": "missed, with an error in a change of 23%, against a bar of 9% and 39% for predicting no change", "least_change_taken_as_resolved": "26%"}, "mean bond length": {"bar": "missed, with an error in a change of 2.7% among films, against a bar of 2% and 22% for predicting no change", "least_change_taken_as_resolved": "4%"}, "mean coordination number": {"bar": "missed, with an error in a change of 13% (15% among films), against a bar of 10% and 69% for predicting no change", "least_change_taken_as_resolved": "17%"}}}, "known_limit": "In the comparison with measurements, five of nine films with much La or Zr had a calculated κ of 1.6 to 1.8 times the measured one, though two of LaLuO₃ had a third too little. So a rise in κ that comes from adding either may not be real.", "atoms_in_the_cell": {"Ba": 2, "La": 21, "O": 66, "Ta": 13}, "density_g_per_cm3": 7.153, "youngs_modulus_gpa": 72.873, "mean_coordination": 6.806, "mean_bond_length_angstrom": 2.35, "formation_energy_ev_per_atom": -3.519, "static_dielectric_constant": 26.269, "refractive_index": 2.081, "tauc_gap_ev": 5.129, "bulk_modulus_gpa": 67.317, "shear_modulus_gpa": 27.612, "electronic_dielectric_constant": 4.194, "hse06_gap_between_levels_at_gamma_ev": 4.909, "failures": [], "structure_from_the_learned_potential": {"cubic_cell_side_angstrom": 11.597, "positions_angstrom": {"Ba": [[6.261, 3.925, 9.28], [8.791, 6.349, 6.444]], "La": [[6.929, 10.21, 2.294], [9.289, 1.476, 3.176], [3.126, 10.332, 1.966], [9.874, 1.113, 10.982], [11.505, 3.39, 5.299], [6.33, 7.159, 0.361], [6.949, 4.17, 3.942], [0.637, 3.597, 9.063], [5.418, 8.048, 8.157], [9.248, 10.294, 5.664], [0.697, 7.419, 8.152], [2.992, 10.132, 6.206], [3.657, 1.851, 4.099], [5.03, 7.256, 4.147], [1.08, 2.268, 1.582], [11.345, 9.27, 0.831], [0.139, 11.465, 8.379], [10.035, 4.823, 1.664], [2.11, 6.054, 0.033], [6.939, 0.102, 8.843], [3.541, 1.432, 11.038]], "O": [[2.38, 7.258, 3.702], [1.001, 9.321, 3.3], [6.173, 2.012, 4.788], [3.071, 1.076, 1.839], [1.905, 3.423, 3.66], [3.531, 5.223, 4.953], [0.491, 1.479, 10.317], [2.847, 2.821, 9.121], [1.165, 9.564, 9.336], [4.86, 3.349, 2.824], [0.635, 11.31, 1.729], [10.278, 8.023, 4.917], [8.576, 6.09, 3.233], [0.51, 5.766, 4.555], [0.855, 5.103, 1.92], [4.788, 3.342, 7.201], [7.393, 9.35, 9.487], [4.845, 5.536, 11.252], [4.496, 0.552, 6.305], [4.677, 8.582, 6.003], [3.43, 5.703, 2.058], [10.416, 7.564, 10.461], [7.341, 2.11, 7.687], [9.995, 9.063, 7.877], [2.334, 7.199, 9.693], [2.557, 2.829, 6.294], [0.084, 10.885, 5.747], [2.354, 11.348, 4.176], [9.831, 3.663, 3.693], [9.925, 10.197, 10.588], [11.254, 2.313, 7.484], [5.321, 8.554, 2.049], [4.863, 1.168, 9.061], [2.894, 3.661, 0.48], [10.415, 2.51, 1.155], [6.486, 5.938, 5.234], [5.606, 0.262, 0.964], [8.529, 8.519, 1.525], [9.415, 0.661, 8.605], [5.452, 2.906, 0.067], [7.547, 1.696, 10.597], [4.57, 5.924, 7.741], [9.381, 1.246, 5.77], [0.08, 1.474, 3.757], [7.798, 8.715, 4.215], [1.25, 8.287, 6.001], [7.03, 10.807, 6.66], [5.103, 10.99, 3.937], [1.813, 5.172, 7.496], [3.708, 9.516, 8.433], [2.272, 0.39, 7.708], [7.582, 2.83, 1.996], [9.296, 3.757, 9.287], [10.184, 10.589, 3.465], [8.299, 0.382, 1.208], [8.503, 5.519, 11.468], [4.677, 8.291, 10.514], [10.952, 7.477, 2.482], [3.165, 10.713, 11.195], [8.31, 6.871, 9.072], [10.737, 5.779, 8.268], [1.956, 8.509, 0.417], [6.043, 5.527, 2.028], [7.718, 11.465, 4.121], [9.3, 3.914, 6.388], [11.303, 5.026, 10.891]], "Ta": [[6.188, 0.213, 5.23], [9.661, 5.531, 9.934], [3.589, 1.772, 7.675], [9.124, 7.816, 3.188], [2.921, 9.09, 10.193], [4.67, 4.342, 1.204], [0.408, 11.187, 3.87], [6.852, 1.64, 0.737], [0.583, 7.765, 4.333], [3.494, 4.732, 6.776], [2.076, 5.307, 3.38], [9.205, 8.755, 9.526], [9.174, 2.274, 7.327]]}}, "structure_relaxed_by_dft": {"cubic_cell_side_angstrom": 11.529, "positions_angstrom": {"Ba": [[6.169, 3.85, 9.21], [8.708, 6.299, 6.402]], "La": [[6.941, 10.151, 2.282], [9.222, 1.475, 3.191], [3.214, 10.248, 1.92], [9.786, 1.153, 10.914], [11.445, 3.395, 5.33], [6.344, 7.121, 0.341], [6.806, 4.173, 3.941], [0.69, 3.59, 9.019], [5.505, 7.937, 8.038], [9.214, 10.208, 5.683], [0.667, 7.326, 7.992], [2.91, 10.074, 6.41], [3.667, 1.799, 4.047], [4.998, 7.292, 4.095], [1.038, 2.288, 1.58], [11.224, 9.323, 0.98], [0.109, 11.404, 8.32], [9.897, 4.782, 1.681], [1.864, 6.109, 0.047], [6.786, 0.013, 8.821], [3.391, 1.449, 10.909]], "O": [[2.388, 7.225, 3.61], [1.034, 9.297, 3.216], [6.153, 1.951, 4.715], [3.04, 1.061, 1.806], [1.929, 3.374, 3.637], [3.542, 5.218, 4.874], [0.577, 1.541, 10.343], [2.954, 3.027, 8.992], [1.465, 9.508, 8.781], [4.803, 3.334, 2.752], [0.538, 11.35, 1.765], [10.23, 7.942, 4.912], [8.474, 6.053, 3.229], [0.56, 5.729, 4.532], [0.782, 4.997, 1.93], [4.819, 3.34, 6.996], [7.413, 9.3, 9.663], [5.047, 5.409, 11.109], [4.482, 0.535, 6.304], [4.556, 8.49, 6.014], [3.336, 5.715, 1.932], [10.388, 7.473, 10.414], [7.227, 1.974, 7.591], [9.952, 8.996, 7.838], [2.274, 7.151, 9.588], [2.529, 2.824, 6.226], [0.095, 10.849, 5.783], [2.366, 11.241, 4.219], [9.766, 3.652, 3.726], [10.09, 10.173, 10.482], [11.155, 2.292, 7.501], [5.248, 8.585, 1.992], [4.832, 1.24, 9.046], [2.823, 3.705, 0.397], [10.306, 2.514, 1.16], [6.402, 5.955, 5.282], [5.564, 0.19, 1.022], [8.552, 8.492, 1.521], [9.312, 0.596, 8.565], [5.335, 2.817, 0.084], [7.449, 1.645, 10.533], [4.493, 5.874, 7.761], [9.333, 1.2, 5.755], [0.077, 1.487, 3.813], [7.712, 8.634, 4.215], [1.282, 8.254, 5.922], [6.98, 10.618, 6.653], [5.09, 10.877, 3.921], [1.724, 5.138, 7.318], [4.067, 9.637, 8.48], [2.249, 0.526, 7.782], [7.51, 2.832, 1.99], [9.165, 3.67, 9.255], [10.159, 10.438, 3.481], [8.271, 0.377, 1.195], [8.412, 5.5, 11.414], [4.632, 8.117, 10.446], [10.914, 7.402, 2.488], [3.161, 10.64, 11.071], [8.264, 6.839, 9.012], [10.634, 5.668, 8.202], [1.864, 8.533, 0.311], [5.911, 5.578, 2.084], [7.708, 11.359, 4.13], [9.153, 3.872, 6.38], [11.203, 4.957, 10.834]], "Ta": [[6.166, 0.156, 5.222], [9.564, 5.461, 9.862], [3.626, 1.82, 7.594], [9.077, 7.768, 3.217], [2.979, 9.018, 10.047], [4.59, 4.358, 1.134], [0.445, 11.142, 3.895], [6.756, 1.614, 0.749], [0.62, 7.727, 4.25], [3.468, 4.717, 6.698], [2.08, 5.243, 3.336], [9.219, 8.714, 9.531], [9.066, 2.228, 7.313]]}}, "run_times": ["melt and quench on the learned potential PET-MAD-S 1.6 (with VASP's single points, to correct its pressure), 6 runs (97 to 102 atoms): 10,922 to 19,873 s each on 4 vCPUs (AMD EPYC).", "r²SCAN+rVV10 relaxation in VASP, 6 runs (97 to 102 atoms): 1,378 to 14,028 s each on 16 vCPUs (AMD EPYC).", "r²SCAN response to a field in VASP, 3 runs (97 to 102 atoms): 2,974 to 3,980 s each on 16 vCPUs (AMD EPYC).", "r²SCAN+rVV10 force constants in VASP, 3 runs (97 to 102 atoms): 1,301 to 1,485 s each on 16 vCPUs (AMD EPYC).", "r²SCAN+rVV10 elastic constants in VASP, 5 runs (97 to 102 atoms): 941 to 5,375 s each on 16 vCPUs (AMD EPYC).", "HSE06 levels in VASP, 3 runs (97 to 102 atoms): 363 to 513 s each on 16 vCPUs (AMD EPYC).", "r²SCAN optical spectrum in VASP, 3 runs (97 to 102 atoms): 952 to 1,289 s each on 16 vCPUs (AMD EPYC, Intel Xeon)."]}